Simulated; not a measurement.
{"formula": "TiV4Cr", "space_group": "P2_1/m", "property": "orbital make-up of the electronic states", "method": {"name": "r²SCAN, with Löwdin's projections of the states", "program": "our DFT code", "known_error": "In our tests on 61 crystals, our DFT code and VASP agreed within 0.05 eV on a centre and 1 point on a share nine times in ten, but another choice of orbitals often changes a share by 10 to 60% of itself, and typically moves a centre by 0.1 eV, or by 0.3 for an early metal's d and 0.7 for a metal's p."}, "notes": ["Our DFT code projects the states on free atoms' orbitals, made orthogonal by Löwdin's method, and our own script averages over energy, so counts and shares are approximate.", "A shell's centre is the mean energy of the middle 80% of its filled states, over all its element's atoms, and its marks are the means around their 10% and 90% points. Its count includes its share of the bonds, so a formally empty shell has one too.", "Energies are from the Fermi level, and states are counted down to −17 eV. A shell may have gaps between its marks, so its centre is a mean and needn't be a level. Weight in a distant band can pull a mark far out, and the centre too.", "Densities of states are of both spins, and are converged to about 5%, except beside narrow peaks and in dips. Those at the Fermi level are averaged over about 0.1 eV, so beside a steep edge they take in its tail.", "The rest of the states lies in shells that aren't named, such as most elements' outer s, or in no orbital, as between the atoms. Most metals' empty p shells aren't projected on, so their neighbours' counts and shares take in part of that weight.", "The remaining notes are on the crystal's structure and ground state.", "r²SCAN puts the magnetic metals Cr, Fe and Co too low in energy beside many of their compounds, so one that has been made can seem unstable, most of all where that element is among its competing phases.", "r²SCAN can give a metal moments that are too large, or that the real one lacks, and can choose the wrong order.", "r²SCAN's large moments on V made several metals' volumes over 5% too large in our tests."], "caution": "The crystal's structure or ground state is in some doubt; see the notes after the results.", "structure": {"cell": {"a": 5.334, "b": 4.255, "c": 7.981, "beta": 109.9}, "sites": [["Ti", "2e", 0.1305, 0.25, 0.2522], ["V", "2e", 0.1338, 0.25, 0.9175], ["V", "2e", 0.1208, 0.25, 0.587], ["V", "2e", 0.613, 0.25, 0.5784], ["V", "2e", 0.6286, 0.25, 0.9148], ["Cr", "2e", 0.6281, 0.25, 0.2469]], "relaxed_in": "r²SCAN", "starting_structure": "a calculated one from the Alexandria database"}, "values": {"filled_shells": {"Ti 3d": {"electrons_per_atom": 3.0, "centre_eV": -1.63, "lower_mark_eV": -3.1, "upper_mark_eV": -0.4}, "V 3d": {"electrons_per_atom": 4.0, "centre_eV": -1.53, "lower_mark_eV": -3.0, "upper_mark_eV": -0.4}, "Cr 3d": {"electrons_per_atom": 5.1, "centre_eV": -1.97, "lower_mark_eV": -3.1, "upper_mark_eV": -0.7}}, "states_at_the_fermi_level_per_eV_per_atom": 0.78, "mean_states_per_eV_per_atom_in_ranges_from_the_fermi_level": {"−1.5 to 0 eV": 1.38, "−0.3 to 0 eV": 0.92, "0 to 0.3 eV": 0.82, "0 to 1.5 eV": 0.97}, "shares_at_the_fermi_level_percent": {"V 3d": 58, "Ti 3d": 13, "Cr 3d": 11, "the rest": 18}, "states_at_the_fermi_level_per_eV_per_atom_of_its_element": {"Ti 3d": 0.61, "V 3d": 0.67, "Cr 3d": 0.52}}, "ground_state": {"method": "r²SCAN", "program": "our DFT code", "energy_above_hull_meV_per_atom": 47, "magnetic_order": "ferrimagnetic"}, "notes_on_the_results": {"notes": ["Within 1.5 eV of the Fermi level the density of states, per eV and atom and averaged over about 0.1 eV, is highest (1.86) at −0.70 eV. Within 1.5 eV of the Fermi level it is lowest (0.50) at +0.90 eV.", "The remaining notes are on the crystal's structure and ground state.", "In its magnetic order, a distortion shifts atoms by up to 0.06 Å, which is averaged out in the structure that is given."]}, "run_times": {"this_property": ["Our DFT code, r²SCAN single point with density of states (12 atoms, 280 k-points, 1,872-point k-mesh for the density of states, spin-polarised): 5.2 min on 16 vCPUs (Intel Xeon)."]}}